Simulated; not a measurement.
{"formula": "Cs2NbI4F2", "space_group": "I4/mmm", "property": "effective masses", "method": {"name": "r²SCAN+rVV10 without spin–orbit coupling or phonons, as the bare bands' conductivity masses, averaged over each edge's carriers at 300 K", "program": "The DFT code and BoltzTraP2 26.3.1"}, "notes": ["A carrier's mass is the harmonic mean over directions.", "The distance to the next band is the least at one k-point, among the states within 0.1 eV of the edge.", "The masses are averaged over magnetic domains.", "Spin–orbit coupling on its heavy atoms can change the masses markedly.", "The moments are held in their order, which a real crystal may have lost at 300 K. Another order, even of nearly the same energy, can halve or double a heavy mass.", "The remaining notes are on the crystal's structure and ground state.", "Without a U, the gap in r²SCAN+rVV10 of a compound with moments on an open d shell can be several times too narrow.", "r²SCAN+rVV10 can choose the wrong magnetic order, or give one to a crystal that really has none."], "caution": "Some of these results are doubtful; see the notes after them.", "values": {"electron_mass_mₑ": 21, "electron_masses_by_direction_mₑ": {"in the ab plane": 24, "along c": 16}, "electron_density_of_states_mass_mₑ": 11, "effective_density_of_conduction_states_at_300_K_per_cm3": 8.7e+20, "distance_to_the_next_conduction_band_of_its_spin_eV": 0.0, "hole_mass_mₑ": 8.1, "hole_masses_by_direction_mₑ": {"in the ab plane": 6.5, "along c": 16}, "hole_density_of_states_mass_mₑ": 5.2, "effective_density_of_valence_states_at_300_K_per_cm3": 3e+20, "distance_to_the_next_valence_band_of_its_spin_eV": 0.74}, "structure": {"cell": {"a": 8.342, "c": 10.077}, "sites": [["Cs", "4d", 0, 0.5, 0.25], ["Nb", "2a", 0, 0, 0], ["I", "8h", 0.2425, 0.2425, 0], ["F", "4e", 0, 0, 0.1874]], "relaxed_in": "r²SCAN+rVV10", "starting_structure": "a calculated one, made by putting other elements into a structure from the Materials Project or the Crystallography Open Database and relaxing it with the learned potential PET-OMat"}, "ground_state": {"method": "r²SCAN+rVV10", "program": "dft", "energy_above_hull_meV_per_atom": 20, "magnetic_order": "antiferromagnetic"}, "notes_on_the_results": {"notes": ["HSE06 puts a band edge in another valley, so the masses may differ from these.", "The gap of these bands, 1.60 eV, is well under HSE06's, 2.70, so their edges may be other states than the real ones, or have other shapes.", "The magnetic cell is twice as large as the crystal's primitive cell. That folds the bands, so the next band can be the same one, brought from another wavevector."], "on_the_method": {"known_error": "We have no test on magnets or on bands as narrow as its electrons' and holes', whose masses depend strongly on the functional, and whose real carriers often hop as small polarons."}}, "run_times": {"this_property": ["r²SCAN+rVV10 single point with band energies, 5 runs (18 atoms, 64 k-points, spin-polarised): from 25 s (bands at 4 k-points) to 4.0 min (bands at 320 k-points) on 16 vCPUs (Intel Xeon), summing to 9.2 min.", "BoltzTraP2, band interpolation and Boltzmann transport (18 atoms, 12 bands, 105 irreducible k-points): 3 s on 4 vCPUs (Intel Xeon).", "Together these used 2.5 vCPU-hours."]}}